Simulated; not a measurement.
{"formula": "Ca2HfZrO6", "space_group": "P2_1/c", "property": "point defect", "of": {"defect": "Li on Ca's site"}, "method": {"name": "DD-RSH-CAM supercell at one k-point, with the atoms held where r²SCAN left them after a search in PBEsol, and corrected for its size", "program": "VASP 6.6.1, with our DFT code for the band gap and the permittivities, and pydefect 0.10.1 for the correction", "known_error": "Four deep acceptors' levels were 0.4 to 1.2 eV deeper than measured."}, "notes": ["Charges from +3 to −1 were calculated, in a supercell of 80 atoms whose images lie 11.1 Å apart. There, at one mean-value k-point, away from Γ, VASP relaxed 16 defect structures with PBEsol, and then, with r²SCAN, the best at each charge that the defect held. A relaxation stops, often at its first step in the second functional, once it is predicted to gain under 4 meV more in the first or 8 meV in the second, and that gain is counted. One that runs out of steps may have up to 50 meV left. The size correction (after Kumagai and Oba) uses a static permittivity of 27 to 45 by axis.", "Only the nearest neighbours are listed, so longer bonds may be left out.", "The remaining notes are on the crystal's structure and ground state.", "The gap in r²SCAN is typically 20 to 30% too narrow, by our tests."], "caution": "Some of these results are doubtful; see the notes after them.", "values": {"host_band_gap_eV": 7.25, "stable_charges": null, "transition_levels": [{"charges": "+2/0", "above_valence_band_eV": null, "below_conduction_band_eV": null}, {"charges": "0/-1", "above_valence_band_eV": 1.84, "below_conduction_band_eV": 5.41}]}, "structure": {"cell": {"a": 5.567, "b": 5.753, "c": 9.737, "beta": 124.85}, "sites": [["Ca", "4e", 0.2367, 0.051, 0.7501], ["Hf", "2a", 0, 0, 0], ["Zr", "2d", 0.5, 0, 0.5], ["O", "4e", 0.1407, 0.2016, 0.4436], ["O", "4e", 0.2449, 0.6998, 0.444], ["O", "4e", 0.3549, 0.0401, 0.2489]], "relaxed_in": "r²SCAN", "starting_structure": "a calculated one from the Alexandria database"}, "ground_state": {"method": "r²SCAN", "program": "our DFT code", "energy_above_hull_meV_per_atom": 0, "magnetic_order": "none"}, "notes_on_the_results": {"notes": ["VASP then ran DD-RSH-CAM on four of the defect's structures and on the perfect cell, with the atoms held. Those are the states that were stable in r²SCAN or might become so, and the hybrid hasn't tested any other charge. The valence-band top is the perfect cell's highest level, moved by r²SCAN's step from its k-point to the true top, and the gap of 7.3 eV is DD-RSH-CAM's by our DFT code. These values leave out spin–orbit coupling, which narrows the ground state's gap by 0.03 eV. DD-RSH-CAM's share of exact exchange falls from 100% at short range to 24% at long range, which is the inverse of the crystal's electronic permittivity, and is half way between at 0.3 Å. Where a band edge is made of d levels whose shell isn't full, DD-RSH-CAM's gap can be far too wide: by 1 to 3 eV in the monoxides from MnO to NiO (Liu et al., 2020, J. Phys.: Condens. Matter 32, 015502). In our tests it is 0.7 eV too wide in TiO₂, whose shell is empty, and in LiCoO₂, whose cobalt has no moment, it is 6.5 eV where HSE06 gives 4.2.", "The study in r²SCAN has these doubts. The closed shell at a charge of +1 came out unstable beside a stable open one, from whose structure it wasn't started. So a lower form or spin of it may have been missed, and its energy and levels aren't settled. By this method a hole also traps itself in the perfect crystal, by 0.66 eV, so no more than the rest of its depth binds it to the defect. The hybrid ran only on its structures, so a level beside a charge of +1 isn't settled here either.", "As the Fermi level rises through the gap, the defect's charge seems to go from +2 to 0, then −1. (+2/0) isn't settled, and came out 1.57 eV above the valence-band top and 5.68 eV below the conduction-band bottom. It takes more than one electron at once, but there the charge +1 lies 0.04 eV higher, so near that a negative U isn't shown. (0/−1) lies 1.84 eV above the valence-band top and 5.41 eV below the conduction-band bottom.", "Counting from the valence-band top, the study from r²SCAN's energies, in HSE06's gap of 5.9 eV, has (+2/0) unsettled at 0.58 eV; (0/−1) at 0.97 eV. That puts (0/−1) 4.89 eV below HSE06's conduction-band bottom. That study's energy at a charge of 0 isn't plain r²SCAN's, whose self-interaction tends to spread a carrier. The trapped hole's energy is taken from its orbital, as calculated in the same structure without that carrier. Not all of that study's levels are settled.", "At a charge of −1, it has 3 O at 2.02 to 2.08 Å, where Ca had 6 O at 2.33 to 2.65 Å (of which 3 O are now 3.43 to 3.53 Å away), and lies 0.9 Å off the site. At a charge of 0, with one unpaired electron and 81% of the atoms' spin on one O, it has 4 O at 2.01 to 2.43 Å, where Ca had 6 O at 2.33 to 2.65 Å (of which 3 O are now 3.46 to 3.54 Å away), and lies 0.9 Å off the site. At a charge of +2, with one unpaired electron and 64% of the atoms' spin on one O, it has 3 O at 1.93 to 2.04 Å, where Ca had 6 O at 2.33 to 2.65 Å (of which 3 O are now 2.96 to 3.24 Å away), and lies 0.7 Å off the site, and one O atom has moved 1.6 Å off its site, and two O have formed a bond of 1.45 Å.", "At a charge of +2, DD-RSH-CAM leaves a force of 1.7 eV/Å, net of any in the perfect cell, on an atom, so that state might gain up to some tenths of an eV by relaxing. With self-interaction taken out, the study in r²SCAN traps a hole 0.97 eV from the valence-band top, at a charge of 0. Methods can differ by half an eV or more on such a carrier, even on one structure."]}, "run_times": {"this_property": ["Our DFT code, r²SCAN DFPT permittivity and Born charges with their ground state (20 atoms, 36 k-points, further k-points of its own for the field's response): 23 s on 16 vCPUs (AMD EPYC).", "Our DFT code, RPA@r²SCAN dielectric matrix at one q-point with its ground state (20 atoms, 2 k-points, 1,067 empty bands, 150 eV screening cutoff): 37 s on 16 vCPUs (Intel Xeon).", "Our DFT code, DD-RSH-CAM single point (20 atoms, 24 k-points): 65 s on 16 vCPUs (Intel Xeon).", "Our DFT code, DD-RSH-CAM's screened stand-in single point with band energies (20 atoms, 24 k-points, bands at 3 k-points): 2.8 min on 16 vCPUs (Intel Xeon).", "Our DFT code, r²SCAN single point (20 atoms, 36 k-points): 16 s on 4 vCPUs (Intel Xeon).", "Our DFT code, HSE06 single point with band energies (20 atoms, 24 k-points, bands at 3 k-points): 71 s on 16 vCPUs (AMD EPYC).", "Our DFT code, r²SCAN single point with band energies (20 atoms, 72 k-points, bands at 4 k-points): 28 s on 4 vCPUs (Intel Xeon).", "Our DFT code, r²SCAN DFPT Γ-point phonons, permittivity and Born charges with their ground state (20 atoms, 36 k-points, further k-points of its own for the field's response): 61 s on 16 vCPUs (AMD EPYC).", "pydefect, finite-size charge corrections, 30 runs: 1 to 3 s each on 4 vCPUs (AMD EPYC), summing to 65 s.", "Its runs, timed or not, include those on the perfect crystal, and the semilocal search for the defect's structures."]}}